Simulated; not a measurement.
{"molecule": "Pt(CO)2(thf)", "what": "The cross section and rate for the ionisation of dicarbonyl(tetrahydrofuran)platinum by electrons, with its polarisability, in the gas", "formula": "C6H8O3Pt", "ligands": {"CO": "carbonyl", "thf": "tetrahydrofuran"}, "about": "Each species is calculated as one molecule in vacuum, in its lowest form found. Molecules are chosen to fill series, and some have never been made.", "series": ["The ions of Pt(CO)2L (L neutral), in the gas"], "method": {"structure": "The lowest form found of the neutral, a singlet, from starts that the learned potential OrbMol-v2 proposed. It was relaxed in ωB97X-D3(BJ), in PySCF.", "cross_section": "The binary-encounter-Bethe (BEB) model of Kim and Rudd (Phys. Rev. A 50, 3954), a formula with no fitted constant, on the binding and kinetic energies of Hartree–Fock orbitals from PySCF 2.15.1. Those are in def2-TZVP. The level with the largest share (96%) of the orbital that ωB97X-D3(BJ)'s ion lacks is moved to ωB97M-V's vertical ionisation energy, as is any that lies above that, and the others keep Hartree–Fock's energies, which are often too deep. The rates depend strongly on those levels, so they're rougher than the peak. It's the total over all the ions that a collision gives, but leaves out excitation followed by autoionisation. Orbitals of like energies are listed together. Atoms beyond Ne have that basis uncontracted, and SBKJC core potentials, after Huo and Kim (Chem. Phys. Lett. 319, 576). Ionisation from those cores is left out.", "on_G₀W₀'s_levels": "The same sum, on ωB97X-D3(BJ)'s orbitals in that basis, with their binding energies from PySCF's G₀W₀ (density-fitted, by analytic continuation), and with no level moved. Each estimates a band of the photoelectron spectrum, without spin–orbit coupling, though beyond about 20 eV a real band often breaks up into satellites. Levels that DFT puts deeper than 40 eV only keep DFT's energies, and are marked so. A level's make-up is Löwdin's, in the free atoms' orbitals.", "dipole_and_polarisability": "ωB97M-V without its VV10 term, in PySCF, with all electrons in x2c-TZVPPall and diffuse functions. The polarisability is the electronic part alone, from the dipole in small static fields."}, "checks_against_measurements": ["On 1 measured peak cross section of a transition metal's compound, BEB on Hartree–Fock's levels is off by 0.30 Å² (2.0%), but that is too few to judge. BEB on G₀W₀'s levels is off by 9.7%.", "The rates, and the cross sections away from the peak, aren't checked.", "On 23 measured first photoelectron bands of transition metals' compounds (mostly closed shells), G₀W₀ is off by a mean of 0.25 eV (2.6%) and at most 0.7 eV, which passes the limit of 5% that was set beforehand. Their deeper levels aren't checked.", "On 16 measured polarisabilities (of hydrides, halides, three metallocenes and OsO4), ωB97M-V is off by a mean of 0.31 Å³ (3.6%), which passes the limit of 6% that was set beforehand, as do its trends. It had no case like this one, so this counts as unchecked."], "vertical_ionisation_energy_eV": {"ωB97M-V": 8.38, "PBE0-D3(BJ)": 8.39, "r²SCAN-D4": 8.33, "B2GP-PLYP-D3(BJ)": 8.75}, "Hartree–Fock_orbitals_[binding_eV,kinetic_eV,electrons]": [[9.2, 49.8, 2, "moved to the ionisation energy"], [9.7, 55.9, 2], [10.3, 60.8, 2], [10.7, 62.2, 2], [11.2, 59.9, 2], [12.6, 51.4, 2], [13.2, 30.5, 2], [13.5, 38.5, 2], [13.9, 35.4, 2], [14.3, 44.6, 2], [15.5, 37.7, 2], [16.5, 37.1, 2], [17.0, 51.6, 8], [17.3, 36.9, 2], [17.5, 52.4, 2], [18.9, 36.3, 2], [19.0, 48.8, 2], [19.3, 35.9, 2], [21.6, 69.5, 2], [22.1, 61.4, 2], [22.3, 38.1, 2], [22.9, 40.2, 2], [27.5, 39.7, 2], [29.1, 40.2, 2], [38.2, 65.7, 2], [40.6, 77.5, 4], [69.9, 63.5, 6], [119.8, 48.9, 2], [307.6, 436.1, 12], [561.2, 794.4, 6]], "BEB_cross_section_Å²": {"10 eV": 0.274, "12 eV": 1.07, "15 eV": 2.85, "20 eV": 6.81, "30 eV": 13.8, "50 eV": 20.2, "70 eV": 22.1, "100 eV": 22.1, "200 eV": 18.4, "500 eV": 11.2, "1000 eV": 6.88}, "its_peak": {"eV": 84, "Å²": 22.3}, "BEB_rate_coefficient_for_Maxwellian_electrons_m³_per_s": {"kT = 2 eV": {"value": 5.7e-16, "with_the_methods'_highest_and_lowest_ionisation_energies": [5.2e-16, 5.8e-16]}, "kT = 3 eV": {"value": 4.2e-15, "with_the_methods'_highest_and_lowest_ionisation_energies": [3.9e-15, 4.2e-15]}, "kT = 5 eV": {"value": 2.6e-14, "with_the_methods'_highest_and_lowest_ionisation_energies": [2.5e-14, 2.6e-14]}, "kT = 10 eV": {"value": 1.4e-13, "with_the_methods'_highest_and_lowest_ionisation_energies": [1.4e-13, 1.4e-13]}}, "on_G₀W₀'s_levels": {"G₀W₀_levels_[binding_eV,kinetic_eV,electrons,make-up]": [[8.5, 54.4, 2, "49% Pt 5d, 20% O 2p"], [8.8, 57.1, 4, "70% Pt 5d"], [9.0, 61.7, 2, "95% Pt 5d"], [9.9, 60.5, 2, "83% Pt 5d"], [11.1, 54.8, 2, "53% O 2p"], [12.5, 31.1, 2, "51% C 2p, 48% H 1s"], [12.6, 43.2, 2, "52% C 2p, 22% O 2p"], [13.0, 36.4, 2, "77% C 2p"], [13.2, 42.3, 2, "59% C 2p, 23% O 2p"], [14.6, 37.4, 2, "51% C 2p, 29% H 1s"], [14.9, 42.5, 2, "42% C 2p, 29% O 2p"], [15.1, 48.2, 2, "34% C 2p, 34% O 2p"], [15.6, 52.3, 8, "59% O 2p, 30% C 2p"], [16.1, 39.0, 2, "48% C 2p, 23% O 2p"], [16.6, 59.7, 2, "47% O 2p"], [17.1, 34.3, 2, "52% C 2p, 21% O 2p"], [17.6, 30.7, 2, "53% C 2p, 21% H 1s"], [18.6, 69.1, 2, "49% O 2p, 23% C 2s"], [19.0, 56.7, 2, "31% C 2s, 23% O 2p"], [20.1, 39.6, 2, "30% C 2p, 29% C 2s"], [20.5, 40.7, 2, "30% C 2s, 29% C 2p"], [24.2, 41.1, 2, "53% C 2s, 21% H 1s"], [25.2, 41.7, 2, "54% C 2s"], [32.4, 65.4, 2, "56% O 2s"], [34.3, 78.6, 4, "58% O 2s"], [62.6, 64.3, 6, "99% Pt 5p", "DFT's"], [108.4, 50.2, 2, "97% Pt 5s", "DFT's"], [281.4, 435.5, 12, "99% C 1s", "DFT's"], [524.6, 793.8, 6, "100% O 1s", "DFT's"]], "BEB_cross_section_Å²": {"10 eV": 0.623, "12 eV": 1.87, "15 eV": 4.27, "20 eV": 9.45, "30 eV": 17.5, "50 eV": 24.3, "70 eV": 26.1, "100 eV": 25.8, "200 eV": 21.1, "500 eV": 12.7, "1000 eV": 7.78}, "its_peak": {"eV": 80, "Å²": 26.2}, "BEB_rate_coefficient_for_Maxwellian_electrons_m³_per_s": {"kT = 2 eV": 9.5e-16, "kT = 3 eV": 6.4e-15, "kT = 5 eV": 3.7e-14, "kT = 10 eV": 1.8e-13}, "agreement": "Its first level, at 8.49 eV, is within 1% of ωB97M-V's vertical ionisation energy without its spin–orbit shift. Its peak is 17% above that on Hartree–Fock's levels, and its rate at kT = 3 eV is 53% above theirs."}, "in_ωB97M-V": {"dipole_moment_D": 4.35, "mean_polarisability_Å³": 17.5}, "atoms_in_ωB97X-D3(BJ)_Å": "Pt 0.000 0.000 0.000; C -1.879 -0.048 0.274; O -2.983 -0.244 0.490; C 1.458 -1.179 0.185; O 2.239 -2.000 0.349; C 2.900 2.309 0.115; C 2.998 1.799 -1.343; C 1.616 2.113 -1.935; O 0.736 2.234 -0.812; C 1.494 2.916 0.193; H 2.999 1.476 0.827; H 3.675 3.050 0.359; H 3.197 0.718 -1.367; H 3.797 2.295 -1.911; H 1.213 1.330 -2.592; H 1.621 3.073 -2.484; H 0.987 2.766 1.156; H 1.506 3.996 -0.042", "run_times": ["ωB97X-D3(BJ) relaxations of a neutral species, with its vibrations, and its single points in four functionals and with spin–orbit coupling, and its ions at that structure, its Hartree–Fock orbitals and its dipole in small fields, in PySCF (18 atoms): 1,073 s on 16 vCPUs (Intel Xeon).", "ωB97X-D3(BJ) single points of a neutral and its cation, with the neutral's Hartree–Fock orbitals and G0W0 levels, in PySCF (18 atoms): 149 s on 16 vCPUs (Intel Xeon)."]}